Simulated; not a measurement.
{"formula": "YPt2Ga3", "space_group": "C2/m", "property": "Bader charges", "method": {"name": "r²SCAN, with Bader's analysis of the density", "program": "our DFT code", "known_error": "In our tests on over 100 crystals, our DFT code's and VASP's mean charges of an element differed by 0.01 e in the median, and by about 0.3 e at most, in perchlorates, where our DFT code's match a calculation with all the electrons."}, "notes": ["Sites are numbered by element in the order of the structure's list, and are given only where an element's atoms differ by 0.05 e or more.", "A Bader charge is not an oxidation state: in a salt it's usually smaller, and in an alloy it also counts how the atoms share the space.", "Our own script averages the atoms' charges, and gives any maximum of the density on a bond between two like atoms of a non-metal or metalloid to those atoms.", "Electrons between the atoms, as in an electride, count as an atom's unless the density has a maximum there.", "The values leave out spin–orbit coupling."], "structure": {"cell": {"a": 16.644, "b": 4.051, "c": 9.826, "beta": 103.57}, "sites": [["Y", "2a", 0, 0, 0], ["Y", "4i", 0.1503, 0, 0.7016], ["Pt", "4i", 0.2094, 0, 0.0984], ["Pt", "4i", 0.3556, 0, 0.55], ["Pt", "4i", 0.4893, 0, 0.2254], ["Ga", "2d", 0, 0.5, 0.5], ["Ga", "4i", 0.0483, 0, 0.3658], ["Ga", "4i", 0.2222, 0, 0.373], ["Ga", "4i", 0.3529, 0, 0.0629], ["Ga", "4i", 0.3614, 0, 0.8108]], "relaxed_in": "r²SCAN", "starting_structure": "a calculated one from the Alexandria database"}, "values": {"mean_charges_e": {"Y": 1.83, "Pt": -1.46, "Ga": 0.37}, "charges_of_unlike_sites_e": {"Y1": 1.86, "Y2": 1.81, "Pt1": -1.35, "Pt2": -1.47, "Pt3": -1.57, "Ga1": 0.25, "Ga2": 0.38, "Ga3": 0.46, "Ga4": 0.28, "Ga5": 0.41}, "mean_basin_volumes_Å3": {"Y": 15.7, "Pt": 24.4, "Ga": 14.3}}, "ground_state": {"method": "r²SCAN", "program": "our DFT code", "energy_above_hull_meV_per_atom": 38, "magnetic_order": "none"}, "run_times": {"this_property": ["Our DFT code, r²SCAN single point with Bader charges (18 atoms, 288 k-points): 45 s on 16 vCPUs (Intel Xeon)."]}}